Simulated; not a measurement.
{"formula": "LaZnIn3", "space_group": "I4mm", "property": "optical response and colour of a metal", "method": {"name": "r²SCAN", "program": "dft", "known_error": "In our tests on 21 metals, its reflectance near 633 nm missed the measured one by 4 percentage points in the median, but by 19 to 28 in copper, TiN and AuAl₂, and in an earlier test by 38 in VN."}, "notes": ["The spectrum is that of independent particles, without local fields or spin–orbit coupling. The free electrons' damping isn't calculated, but taken as 0.1 eV. The transitions between bands are smeared by 0.1 eV, and their lifetimes, which would smooth peaks and dips, are left out.", "A reflectance is a flat surface's at normal incidence, and the colour is that of its mirror reflection in daylight. They and ε are means over polarisations. The film is free-standing and has that mean ε, and the sunlight is AM1.5G. The sphere is far smaller than the wavelength, and a value for a range is a mean over photon energy.", "r²SCAN misplaces the f levels of La, so the transitions from or to them are unreliable.", "The lowest plasmon is taken as the first energy at which ε₁ rises through zero with an ε₂ under 2, or under 5 if that zero is sharp. The strongest peak of energy loss can lie far higher. Over 8 eV ε₁ often grazes zero, so the plasmon can be many eV wide, and another zero could have counted. Its energy hasn't been tested against measurement."], "values": {"unscreened_plasma_energy_of_free_electrons_eV": 3.48, "least_unscreened_plasma_energy_over_polarisations_eV": 2.29, "polarisation_of_plasmon_and_onset": "across c", "lowest_plasmon_eV": 11.78, "interband_onset_eV": null, "reflectance_percent": {"450 nm": 64, "550 nm": 61, "633 nm": 62, "650 nm": 62}, "permittivity_at_633_nm": {"ε1": -3.8, "ε2": 29}, "interband_ε2": {"0.5 eV": 74, "0.75 eV": 54, "1 eV": 50, "1.25 eV": 39, "1.5 eV": 31, "2 eV": 28, "3 eV": 15, "5 eV": 4.9}, "plasmonic_quality_−ε1/ε2_at_633_nm": 0.13, "colour_CIELAB": {"L*": 83, "a*": 1, "b*": -2, "C*": 2}, "sunlight_absorbed_by_an_opaque_piece_percent": 36, "daylight_through_a_10_nm_film_percent": 16, "width_of_hyperbolic_range_eV": 0.0, "absorption_of_a_small_sphere_in_water_um2_per_um3": {"400 to 700 nm": 11, "700 to 1350 nm": 4.0}, "mean_interband_ε2_from_800_to_2500_nm": 47}, "structure": {"cell": {"a": 4.652, "c": 11.523}, "sites": [["La", "2a", 0, 0, 0], ["Zn", "2a", 0, 0, 0.3833], ["In", "2a", 0, 0, 0.6045], ["In", "4b", 0, 0.5, 0.2603]], "relaxed_in": "r²SCAN", "starting_structure": "a guess, made by putting other elements into a known structure and scaling its cell"}, "ground_state": {"method": "r²SCAN", "program": "dft", "energy_above_hull_meV_per_atom": 30, "magnetic_order": "none"}, "notes_on_the_results": {"notes": ["The free electrons' plasma energy is 3.48 eV (3.9 across c and 2.3 along c). The plasmon is given for light polarised across c, where the crystal conducts best. With the transitions between bands, the lowest plasmon lies at 11.78 eV, where that polarisation's ε₁ rises through zero and ε₂, with the free electrons' part, is 0.23.", "For light polarised across c, the ε₂ of the transitions between bands is already over 1 at 0.3 eV, the lowest energy that is looked at, so no onset is given. A clear window, in which it stays under 1 just above the plasmon, is looked for only where the plasmon lies under 5 eV.", "At 633 nm, depending on the polarisation, it reflects 63% across c and 60% along c, a contrast of 3 points.", "The absorption of a small sphere of it in water has no strong, clear peak between 0.5 and 5 eV, but rises to 82 μm² per μm³ by 5 eV. The sphere's plasmon needs ε₁ near −3.5 and a small ε₂.", "From 0.3 eV, the lowest energy that is looked at, to 1.37 eV, ε₁ is negative for one polarisation and positive for another. But to count as hyperbolic it has to be larger in size than ε₂ in both, and no such range is 0.05 eV wide. Within that stretch it comes nearest at 0.52 eV, where ε is −49 + 95i across c and 31 + 46i along c."]}, "run_times": {"this_property": ["r²SCAN single point with independent-particle optics (5 atoms, 512 k-points, 80 bands, k·p interpolation between the k-points): 53 s on 4 vCPUs (AMD EPYC)."]}}